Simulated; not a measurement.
{"formula": "CoCrF5", "space_group": "Immm", "property": "orbital make-up of the electronic states", "method": {"name": "r²SCAN+U (U = 2.3 eV on Co and 1 eV on Cr), with Löwdin's projections of the states", "program": "our DFT code", "known_error": "In our tests on eleven compounds of Cr to Ni, VASP's U, which acts on other orbitals than our DFT code's, gave the d states 1 to 9 points more of the valence edge, in one made the lowest empty state another band's, and moved the d states' centre up by up to 0.4 eV and the anion's p down by up to 0.6 in the five where those were compared, while another choice of orbitals often changes a share by 10 to 60% of itself."}, "notes": ["Our DFT code projects the states on free atoms' orbitals, made orthogonal by Löwdin's method, and our own script averages over energy, so counts and shares are approximate.", "A shell's centre is the mean energy of the middle 80% of its filled states, over all its element's atoms, and its marks are the means around their 10% and 90% points. Its count includes its share of the bonds, so a formally empty shell has one too.", "What a shell has below the lowest energy that is counted, as in the 2s bands of N, O and F, is left out, so its count can be short.", "Energies are from the valence-band top, and states are counted down to −12 eV. A shell may have gaps between its marks, so its centre is a mean and needn't be a level. Weight in a distant band can pull a mark far out, and the centre too.", "The U lowers the filled states of the shell that it acts on and raises the empty ones, so these figures depend on its size.", "The shares of the highest filled and the lowest empty state are means over any states that are degenerate with them. Those within 0.3 eV can differ, since a flatter band nearby can outweigh that state.", "The rest of the states lies in shells that aren't named, such as most elements' outer s, or in no orbital, as between the atoms. Most metals' empty p shells aren't projected on, so their neighbours' counts and shares take in part of that weight.", "The remaining notes are on the crystal's structure and ground state.", "In our tests on five chlorides and bromides, the gap in r²SCAN with a U was up to 1.5 eV too narrow. We have tested no fluoride, whose gap may be several eV too narrow.", "r²SCAN+U can choose the wrong magnetic order, or give one to a crystal that really has none."], "caution": "The crystal's structure or ground state is in some doubt; see the notes after the results.", "values": {"filled_shells": {"Co 3d": {"electrons_per_atom": 7.1, "centre_eV": -2.53, "lower_mark_eV": -5.3, "upper_mark_eV": -0.4}, "Cr 3d": {"electrons_per_atom": 3.8, "centre_eV": -2.19, "lower_mark_eV": -5.8, "upper_mark_eV": -0.1}, "F 2p": {"electrons_per_atom": 5.7, "centre_eV": -3.93, "lower_mark_eV": -5.9, "upper_mark_eV": -2.1}}, "shares_within_0.3_eV_of_the_valence_band_top_percent": {"Cr 3d": 49, "F 2p": 27, "Co 3d": 21, "the rest": 3}, "shares_within_0.3_eV_of_the_conduction_band_bottom_percent": {"Co 3d": 66, "Cr 3d": 26, "F 2p": 5, "the rest": 4}, "shares_of_the_highest_filled_state_percent": {"Cr 3d": 44, "F 2p": 29, "Co 3d": 26, "the rest": 1}, "shares_of_the_lowest_empty_state_percent": {"Cr 3d": 77, "F 2p": 5, "Co 3d": 1, "the rest": 17}}, "structure": {"cell": {"a": 3.707, "b": 6.271, "c": 7.643}, "sites": [["Co", "2a", 0, 0, 0], ["Cr", "2c", 0.5, 0.5, 0], ["F", "2d", 0.5, 0, 0.5], ["F", "4h", 0, 0.306, 0.5], ["F", "4i", 0, 0, 0.2513]], "relaxed_in": "r²SCAN+U (U = 2.3 eV on Co and 1 eV on Cr)", "starting_structure": "a calculated one from the Alexandria database"}, "ground_state": {"method": "r²SCAN+U", "program": "our DFT code", "energy_above_hull_meV_per_atom": 68, "magnetic_order": "antiferromagnetic"}, "notes_on_the_results": {"notes": ["The remaining notes are on the crystal's structure and ground state.", "Another structure of this formula, one built by analogy in space group C2/c, lies 7 meV per atom below the crystal.", "The electrons with a U may settle in several states, and this is the lowest that a search found in this cell."]}, "run_times": {"this_property": ["Our DFT code, r²SCAN+U single point with density of states (14 atoms, 100 k-points, 1,296-point k-mesh for the density of states, spin-polarised): 32 s on 16 vCPUs (AMD EPYC)."]}}